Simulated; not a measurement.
{"formula": "CsGeB3O7", "space_group": "Pna2_1", "property": "the band gap in LAK, TASK, mTASK or HLE17, semilocal stand-ins for a hybrid", "method": {"name": "a meta-GGA made for gaps, starting from the crystal as relaxed in r²SCAN", "program": "VASP 6.6.1", "settings": {"functional": "LAK"}, "run_in": "LAK", "in_general": "Each meta-GGA is self-consistent on the ground state's structure and magnetic order, without spin–orbit coupling. Against measured gaps, our mean signed errors for s–p semiconductors and for insulators over 4.5 eV were: TASK +0.1 and −0.5 eV, mTASK +0.4 and +0.5, LAK −0.2 and −2.4, HLE17 −0.3 and −1.7, and r²SCAN −0.6 and −2.5. All were low for oxides with empty d shells, and TASK averaged −0.7 in oxides and fluorides. VASP gives the levels, and our own scripts find the band edges. Any check in GPAW calls Libxc through a wrapper of our own for LAK and HLE17, and makes some of its PAW files afresh."}, "values": {"band_gap_in_LAK_in_eV": 5.44, "excess_of_the_least_direct_gap_over_the_band_gap_in_LAK_in_eV": 0}, "structure": {"cell": {"a": 9.58, "b": 9.855, "c": 7.018}, "sites": [["Cs", "4a", 0.0035, 0.1723, 0], ["Ge", "4a", 0.2275, 0.3891, 0.4876], ["B", "4a", 0.0411, 0.718, 0.9531], ["B", "4a", 0.1517, 0.5644, 0.1919], ["B", "4a", 0.1733, 0.509, 0.8612], ["O", "4a", 0.0744, 0.6741, 0.1477], ["O", "4a", 0.0932, 0.6159, 0.8129], ["O", "4a", 0.1043, 0.8507, 0.9147], ["O", "4a", 0.1095, 0.2625, 0.4307], ["O", "4a", 0.1856, 0.5459, 0.3802], ["O", "4a", 0.1997, 0.4767, 0.0523], ["O", "4a", 0.2356, 0.4222, 0.7346]], "relaxed_in": "r²SCAN", "starting_structure": "a measured one from the Crystallography Open Database"}, "notes_on_the_results": {"notes": ["Band gap in LAK, by VASP, on the structure that r²SCAN gave: 5.44 eV, direct, at Γ.", "Band gap in r²SCAN itself, by our DFT code in the ground state: 5.52 eV, direct, at Γ."]}, "run_times": {"this_calculation": ["VASP, LAK ground state and band-edge search (48 atoms, 16 k-points): 28 min on 16 vCPUs (AMD EPYC)."]}}